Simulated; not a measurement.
{"material": "A free film of wurtzite (P6₃mc) GaN with (0001) faces, 10 layers of cations thick, in a 2×2 cell, at its crystal's own lattice, with 3 × (F⁻ added on the polarisation's positive face and H⁺ added on its negative one) in the cell", "series": ["A free film of a compound in the phase wurtzite (P6₃mc) with (0001) faces, 10 layers of cations thick, in a 2×2 cell, at its crystal's own lattice, with 3 × (F⁻ added on the polarisation's positive face and H⁺ added on its negative one) in the cell. What changes is the compound.", "A free film of wurtzite (P6₃mc) GaN with (0001) faces, 10 layers of cations thick, in a 2×2 cell, at its crystal's own lattice. What changes is what cancels the polarisation's bound charge.", "A free film of wurtzite (P6₃mc) GaN with (0001) faces, in a 2×2 cell, at its crystal's own lattice, with 3 × (F⁻ added on the polarisation's positive face and H⁺ added on its negative one) in the cell. What changes is the thickness."], "method": "Plane-wave PAW DFT in VASP 6.6.1, with static nuclei and a 600 eV cutoff, on a neutral periodic film of Ga40N40F3H3 with 14 Å of vacuum and a dipole correction. It was cut from the crystal's r²SCAN+rVV10 structure (indexed on a cell of 3.185, 3.185 and 5.188 Å at 90.0°, 90.0° and 120.0°), with a face of 6.369 × 6.369 Å at 60.0°. Energies are on a 3×3 k-mesh. Levels are on a 3×3 one with Γ, which can miss a band's edge, and so are HSE06's energies, as differences from r²SCAN+rVV10's. One-shot HSE06 is HSE06's energy and levels on r²SCAN+rVV10's orbitals, without self-consistency. There is no vibrational energy, substrate or electrode. The learned potential PET-MAD, with an electrostatic term of ours, relaxed 858 arrangements of a face on 1 cut of the crystal, with the inside held, and then 25 whole films. It also relaxed 5 starts made from the forms that like films take at another thickness or strain, in a smaller cell or in a like compound. With steps from PET-MAD, r²SCAN+rVV10 relaxed 2 structures, and this is the lowest that keeps the phase. The others ended +0.00 eV from it. No larger cell was searched, and no other phase unless this film or a like one fell into it. Its cations were cut only as they can be in the face's smallest cell. Every atom was free, with no symmetry. The other functionals' values are single points on that structure and on its crystal's. By our own marks, a film keeps its phase if at most a twentieth of its middle layers' bonds break, as few are new, and as vectors they lie within 0.28 Å of the crystal's on average. A bond that moves by over 1.2 Å counts as broken.", "known_errors": ["We have no measured energy for this sort of ending.", "The crystals' ionisation energies in HSE06, one-shot or self-consistent, against 9 from photoemission on oxides and GaN: 7% off on average (our mark is 10%), and 3 are too large in size; the changes between them are 71% off (mark 50%), and 24 of 27 go the right way. This missed our marks.", "A search with twice the effort, from another seed, found a lower form, by over 0.02 J/m², in 3 of 34 films with an ending or moved ions that keep their phase. The largest gain was 0.09 J/m², or 8% of their mean surface energy.", "The records give the forms so found, but a film with no such start may have missed as much.", "With hydrogen on the faces, the levels depend on which of several nearly tied arrangements is lowest. In 33 of our first 94 watered films with several forms, those within 0.1 eV of each other differed by over 0.5 eV in the vacuum's step, and by up to 1.9 eV, or 30% of an ionisation energy.", "In PBEsol, Quantum ESPRESSO's energies for each area differ from VASP's by 1.1% on average, in 82 of our bare films.", "On average over the 22 of our bare GaN films that had both, one-shot HSE06 differs from self-consistent HSE06 by 0.2% in the energy for each area, +0.15 eV (+2.4%) in the ionisation energy and -0.00 eV (-0.1%) in the gap."], "thickness_at_the_crystal's_density_nm": 2.59, "r²SCAN+rVV10_phase": "Of the 80 bonds that its middle has as cut, it has broken 0, and it has made 0 new. As vectors they lie 0.01 Å from the crystal's. The coordination there is 4.0. So it keeps its phase.", "energies": {"about": "The film's energy over that of its crystal and the gases, for the area of its two faces, so it's their mean. The cell takes up 3 HF, as free molecules at 0 K.", "surface_energy_J_per_m2": {"r²SCAN+rVV10": 0.257, "r²SCAN": 0.108, "PBEsol": 0.169, "LDA": 0.128, "one-shot HSE06": 0.172, "spread_as_percent_of_the_main_value": 58}, "the_compound's_usual_phase": "wurtzite (P6₃mc)", "the_film's_energy_over_that_phase's_crystal_and_the_gases_meV_per_cation": {"r²SCAN+rVV10": 28.1, "r²SCAN": 11.8, "PBEsol": 18.5, "LDA": 14.0, "one-shot HSE06": 18.9}, "energy_of_the_change_from_the_bare_film_eV": {"for": "each pair of charges", "r²SCAN+rVV10": -4.839, "r²SCAN": -4.75, "PBEsol": -4.344, "LDA": -4.606, "methods_agree_on_the_sign": "yes"}}, "r²SCAN+rVV10_stress": {"about": "The film's stress beyond its crystal's, as the mean of its two faces. It's positive where a face would shrink, and x is along the cell's first axis.", "surface_stress_N_per_m": {"xx": 1.24, "yy": 1.24, "xy": 0.0}}, "r²SCAN+rVV10_polarisation": {"the_crystal's_bound_charge_by_formal_charges": "2.96 e on each face of the cell (135 μC/cm²), positive on the top", "opposite_charge_of_the_moved_ions_e": 3, "cations'_mean_shift_against_the_anions_along_x_y_and_the_normal_A": {"in_the_crystal": [0.0, 0.0, 0.64], "in_the_film's_middle": [0.0, 0.0, 0.647]}, "about_that_shift": "The film's is the crystal's, plus the mean change in each middle cation's offset from the centre of the 5 anions that are its nearest in the unstrained crystal.", "that_shift_in_the_middle_along_the_crystal's_as_percent_of_it": 101}, "levels_eV": {"the_top's_vacuum_over_the_bottom's": {"r²SCAN+rVV10": 3.74, "r²SCAN": 3.76, "PBEsol": 3.73, "LDA": 3.79}, "about_the_edges": "Against the vacuum beside each face. The film's own edges are its last filled and first empty levels, wherever in the film they lie. The crystal's edges are those of the bulk, placed by the mean potential at the middle layers' cations, so they leave out surface states and confinement.", "the_film's_own_edges": {"r²SCAN+rVV10": {"top": {"ionisation_energy": 7.6, "electron_affinity": 5.59}, "bottom": {"ionisation_energy": 3.86, "electron_affinity": 1.85}, "gap": 2.0}, "one-shot HSE06": {"top": {"ionisation_energy": 8.15, "electron_affinity": 5.3}, "bottom": {"ionisation_energy": 4.41, "electron_affinity": 1.57}, "gap": 2.85}}, "the_crystal's_edges": {"r²SCAN+rVV10": {"top": {"ionisation_energy": 7.82, "electron_affinity": 5.54}, "bottom": {"ionisation_energy": 4.09, "electron_affinity": 1.8}, "gap": 2.28}, "one-shot HSE06": {"top": {"ionisation_energy": 8.37, "electron_affinity": 5.21}, "bottom": {"ionisation_energy": 4.63, "electron_affinity": 1.48}, "gap": 3.16}}}, "r²SCAN+rVV10_structure": {"about": "Coordinations are Hoppe's effective ones, with their weighted bond lengths. An anion's charge is Bader's, with its hydrogens'. A face's anions are those down to 1.2 Å under its outer layer of cations.", "space_group_within_0.05_A": "P1", "its_cut_leaves_two_like_faces": false, "the_crystal": {"coordination": 4.0, "bond_A": 1.949, "bader_charge_e": 1.62, "anions": ["8 N on 4 cations at 1.95 Å, -1.62 e"]}, "layers_of_cations_from_the_top": {"coordination": [4.2, 4.0, 4.0, 4.0, 4.0, 4.0, 4.0, 4.0, 4.0, 4.0], "bond_A": [1.981, 1.95, 1.949, 1.949, 1.949, 1.948, 1.948, 1.948, 1.949, 1.937], "bader_charge_e": [1.76, 1.62, 1.62, 1.62, 1.62, 1.62, 1.62, 1.62, 1.62, 1.63]}, "spacings_between_them_A": [2.592, 2.596, 2.595, 2.594, 2.593, 2.593, 2.592, 2.592, 2.597], "their_changes_from_the_crystal's_percent": [-0.1, 0.1, 0.0, 0.0, 0.0, -0.1, -0.1, -0.1, 0.1], "each_face's_anions_and_any_foreign_ones_inside": {"top": ["3 F on 2 cations at 2.09 Å, -0.77 e", "4 N on 4 cations at 1.95 Å, -1.58 e"], "bottom": ["1 N on 3 cations at 1.88 Å, -1.60 e", "3 NH on 3 cations at 1.96 Å, -1.10 e"]}, "cell_A": [[6.369, 0.0, 0.0], [3.185, 5.516, 0.0], [0.0, 0.0, 40.3]], "fractional_positions": {"F": "0.0547 0.5026 0.8263; 0.9443 0.0587 0.8263; 0.4987 0.9484 0.8263", "Ga": "0.8328 0.8360 0.7970; 0.3045 0.3535 0.7916; 0.3502 0.8470 0.7916; 0.8434 0.3078 0.7916; 0.1665 0.6760 0.7292; 0.6734 0.6616 0.7292; 0.6590 0.1691 0.7292; 0.1663 0.1689 0.7270; 0.8330 0.8352 0.6646; 0.3354 0.8339 0.6641; 0.8319 0.3340 0.6641; 0.3319 0.3377 0.6641; 0.1665 0.1681 0.5999; 0.6663 0.1677 0.5998; 0.6671 0.6678 0.5998; 0.1661 0.6688 0.5998; 0.8332 0.3344 0.5355; 0.3330 0.3346 0.5355; 0.3333 0.8346 0.5355; 0.8332 0.8345 0.5354; 0.1663 0.1679 0.4711; 0.6663 0.1679 0.4711; 0.6663 0.6678 0.4711; 0.1664 0.6679 0.4711; 0.8329 0.3345 0.4068; 0.8329 0.8345 0.4068; 0.3329 0.3345 0.4068; 0.3329 0.8345 0.4068; 0.1663 0.6677 0.3425; 0.6665 0.1679 0.3425; 0.6665 0.6674 0.3425; 0.1659 0.1679 0.3425; 0.3339 0.3327 0.2783; 0.8313 0.8353 0.2783; 0.3340 0.8354 0.2783; 0.8330 0.3345 0.2779; 0.1664 0.6678 0.2145; 0.6734 0.1748 0.2135; 0.1525 0.1747 0.2134; 0.6734 0.6538 0.2134", "N": "0.6853 0.6476 0.7778; 0.1686 0.6886 0.7778; 0.6444 0.1717 0.7778; 0.1660 0.1694 0.7745; 0.8330 0.8355 0.7131; 0.3397 0.8333 0.7123; 0.8307 0.3311 0.7123; 0.3284 0.3423 0.7123; 0.1664 0.1685 0.6483; 0.6654 0.1677 0.6481; 0.1656 0.6704 0.6481; 0.6682 0.6674 0.6481; 0.3328 0.3351 0.5838; 0.8332 0.3344 0.5838; 0.3335 0.8348 0.5838; 0.8331 0.8348 0.5837; 0.1665 0.1679 0.5194; 0.6663 0.1680 0.5194; 0.6665 0.6677 0.5194; 0.1666 0.6679 0.5194; 0.8330 0.8346 0.4551; 0.8330 0.3345 0.4551; 0.3330 0.3346 0.4551; 0.3330 0.8346 0.4551; 0.1663 0.6679 0.3908; 0.6663 0.1679 0.3907; 0.6663 0.6678 0.3907; 0.1662 0.1679 0.3907; 0.3329 0.3346 0.3265; 0.8332 0.8343 0.3265; 0.3329 0.8343 0.3265; 0.8330 0.3344 0.3263; 0.1664 0.6678 0.2621; 0.6657 0.1671 0.2620; 0.1677 0.1672 0.2620; 0.6658 0.6691 0.2620; 0.3334 0.3339 0.1990; 0.8326 0.8347 0.1990; 0.3334 0.8347 0.1990; 0.8331 0.3344 0.1974", "H": "0.8361 0.8331 0.1737; 0.3317 0.3375 0.1737; 0.3316 0.8330 0.1737"}}, "run_times": ["a crystal's r²SCAN+rVV10 relaxation in VASP, with steps from PET-MAD (4 atoms): 391 s on 8 vCPUs (AMD EPYC).", "a search of the faces with the learned potential PET-MAD, 5 runs (20 to 86 atoms): 58 to 242 s each on 16 vCPUs (Intel Xeon).", "a film's r²SCAN+rVV10 relaxation in VASP, with steps from PET-MAD, 4 runs (86 atoms): 2,131 to 2,646 s each on 32 vCPUs (AMD EPYC).", "relaxations with the learned potential PET-MAD, 4 runs (86 atoms): 30 to 50 s each on 8 vCPUs (AMD EPYC, Intel Xeon).", "a film's single points in VASP, in r²SCAN+rVV10, r²SCAN, PBEsol and the LDA, with Bader's charges by critic2 (86 atoms): 2,853 s on 32 vCPUs (AMD EPYC).", "a film's one-shot HSE06 single point in VASP, after one in r²SCAN+rVV10 (86 atoms): 3,493 s on 32 vCPUs (AMD EPYC).", "a crystal's single points in VASP, in r²SCAN+rVV10, r²SCAN, PBEsol and the LDA, with Bader's charges by critic2 (16 atoms): 402 s on 16 vCPUs (AMD EPYC).", "a crystal's one-shot HSE06 single point in VASP, after one in r²SCAN+rVV10 (16 atoms): 633 s on 16 vCPUs (AMD EPYC).", "a crystal's single points in VASP, in r²SCAN+rVV10, r²SCAN, PBEsol and the LDA, with Bader's charges by critic2, 2 runs (4 atoms): 160 to 286 s each on 8 vCPUs (AMD EPYC).", "a crystal's one-shot HSE06 single point in VASP, after one in r²SCAN+rVV10 (4 atoms): 320 s on 8 vCPUs (AMD EPYC).", "a film's r²SCAN+rVV10 relaxation in VASP, with steps from PET-MAD, 3 runs (20 atoms): 852 to 2,409 s each on 16 vCPUs (Intel Xeon).", "a film's single points in VASP, in r²SCAN+rVV10, r²SCAN, PBEsol and the LDA, with Bader's charges by critic2 (20 atoms): 1,951 s on 16 vCPUs (Intel Xeon).", "a film's r²SCAN+rVV10 single point in VASP, as a triplet (20 atoms): 1,007 s on 16 vCPUs (Intel Xeon).", "a molecule's r²SCAN+rVV10 relaxation in VASP, and its single points in the other functionals (2 atoms): 496 s on 16 vCPUs (AMD EPYC)."]}